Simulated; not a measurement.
{"subject": "A step of wet etching: the Si–N bond of Si(NH₂)(OH)₂–N(SiH₃)₂, attacked in water by HF₂⁻ with NH₄⁺, with 3 further water molecules", "context": "The cluster is a free molecule that stands for one site of silicon nitride, with no lattice to hold it. The etchant is met in buffered HF. Clusters and etchants are crossed systematically, so this needn't be a workable etch, and one step's rate isn't a film's etch rate.", "cluster_smiles": "N[Si:1](O)(O)[N:2]([SiH3])[SiH3]", "etchant_smiles": "[F-:3].F.[NH4+]", "numbered_atoms": "1 is the centre, 2 leaves it, and 3 or an atom like it attacks. Protons on N, O, S and halogens are free to move, so the names are of the starting forms.", "total_charge": 0, "method": {"search": "A learned potential (OrbMol-v2), with a correction for the solvent that we fitted to DFT, searched at random for the complexes, intermediates and saddles, with protons passing directly or by way of the other molecules. It kept only paths on which the named etchant breaks the named bond, though a water may bind the centre too, and which leave the cluster's other bonds whole. So an attack by another of the molecules, on another bond or on a capping group may be faster. Most of that search ran on a quicker network that we taught to copy the potential, which then refined the lowest. All structures are closed shells, so no path by way of radicals, or of the solid's own electrons and holes, was searched.", "structures_and_vibrations": "B3LYP-D4 in PySCF, in a C-PCM continuum of water with SMD's radii (but at least 2 Å for metals), then converged the lowest candidates, followed each saddle downhill to both its ends by relaxations in short steps, and gave the vibrations, by differences of its forces. Its basis is def2-SVP on H to F, and def2-TZVP on heavier atoms without the main groups' f functions, with diffuse functions on N, chalcogens and halogens. Every structure, vibration and energy here is from DFT or beyond. ", "energies": "Final energies are single points by PySCF, in the def2-TZVPD basis with density fitting, in SMD's continuum of water at 25 °C, with SMD18's radii for Br and I and at least 2 Å for each metal. Elements past Kr have def2's scalar-relativistic core potentials, and there is no other relativity, no spin–orbit coupling and no counterpoise correction. The second continuum is C-PCM, with 1.2 times the van der Waals radii (1.32 Å for H, and at least 2.4 Å for metals) and no surface tensions. The values in a vacuum are on the same structures. There most ions with two or more negative charges don't bind their last electrons, which only the basis holds in. CCSD(T) is a composite estimate of its basis limit in a vacuum, with ωB97M-V's solvation energy added: Hartree–Fock in quadruple zeta, MP2's correlation extrapolated from triple and quadruple zeta (both by PySCF), and Psi4's DLPNO-CCSD(T) less its local MP2 in triple zeta, with its normal cut-offs, but for a tight one on pairs and looser ones on triples. The bases are jun-cc-pV(n+d)Z for H, B to F and Al to Cl, cc-pwCVnZ for the d block, and aug-cc-pwCVnZ less its highest diffuse shell for the heavier p block, with core potentials from Cu on. The d block's outer cores and the heavier p block's d shells are correlated, and other cores are frozen. On 14 small reactions of ours, the local approximation was 0.014 eV (0.6% of their mean size) from canonical CCSD(T) on average, and at most 0.04 eV (3%), and bound every complex a little too weakly.", "charges_and_bond_orders": "Charges, Wiberg's bond orders (both in intrinsic atomic orbitals) and frontier levels are ωB97M-V's in SMD. Atoms are numbered by their lines in that point's own structure, and angles are in degrees.", "free_energies": "A free energy adds to each method's energy the zero-point and thermal terms of a rigid rotor and harmonic oscillator, with Grimme's free-rotor entropy for soft modes, at 1 mol/L. Each state is the lowest arrangement that was found for it, with no symmetry number or entropy of conformers, so values are for one bond. Changes of conformer and of hydrogen bonds, the moves of protons away from an intermediate's centre or within the reactants' and products' complexes, and a metal's uptake of water are all taken to be fast.", "barriers_and_rates": "The barrier is the largest rise in free energy along the path, from the separate reactants, their complex, or any intermediate that is reached before that rise's top. B3LYP-D4, with estimated thermal terms, judges which minima off the path are so reached. But where such a minimum seemed deep enough to raise the barrier, and its way in lay within about 30 kJ/mol of that top, ωB97M-V at 25 °C settles it for all methods. Every method's barrier is along the path that is lowest by ωB97M-V, which needn't be its own lowest. Rates are Eyring's, with no tunnelling or recrossing. The continuum is that of pure water at 25 °C at every temperature, which is a rough stand-in for a hot or concentrated bath, and its own entropy is counted in the energy. Bringing molecules together costs a gas's entropy here, so a barrier from the separate reactants probably grows too fast with temperature, by roughly 15 kJ/mol in 100 K, and these rates give no reliable activation energy."}, "known_errors": "These calculations missed their check against measurements, in every method. On 31 measured rates of molecules in water, ωB97M-V's barriers are 13 kJ/mol (17%) off on average, which is over a hundredfold in rate. It orders 49 of 53 clearly different pairs of molecules' rates rightly, but its differences are about as far off as the measured ones are large. Against 19 etch rates of Si, Ge and their compounds, each taken as one site's barrier, it's 27 kJ/mol (30%) off, and orders only 16 of 21 clear pairs rightly, so it doesn't predict selectivities. Its 22 activation energies are 30 kJ/mol (51%) too low on average. No molecule tested an oxidation, fluoride's attack on Si, or any bond of Si or Ge but Si–O, and nothing tested HfO₂, ZrO₂, a low-k film or any III–V compound but AlN. For Si–N bonds, ωB97M-V's barriers are 38 kJ/mol (40%) too low on average against six etch rates of silicon nitride, and they wrongly make it faster than silica in dilute HF. In our own tests, three new searches in place of the one, with an earlier and less thorough way of following them up, moved 102 barriers by 4 kJ/mol (6%) on average, 13 of them by over 10, and by at most 26. Converging and vibrating the structures again in a triple-zeta basis on every atom moved 21 smaller cases' barriers by 1.2 kJ/mol (1.4%) on average, and by at most 4. The forces leave out the grid's response. Adding it, on a finer grid, moved 34 structures' free energies by 0.3 kJ/mol on average (0.4% of a typical barrier), and by at most 3.", "separate_reactants": {"about": "The zero of every level is the cluster alone at 1 mol/L, and the etchant together with its waters at 1 mol/L, each in the continuum. That leaves out the coming together of HF₂⁻ and NH₄⁺ from a dilute bath, whose free energy is +11 kJ/mol by ωB97M-V at 1 mol/L, from three waters round each.", "cluster": {"centre": "Si2", "centre's_charge": 1.84, "centre's_neighbours": [{"atoms": "Si2–N5", "group": "N(Si)(Si), which leaves", "length_ang": 1.724, "bond_order": 0.73, "charge": -1.34, "hydrogen_bonds_accepted": 0}, {"atoms": "Si2–N1", "group": "NH₂", "length_ang": 1.697, "bond_order": 0.83, "charge": -1.05, "hydrogen_bonds_accepted": 0, "angle_from_the_leaving_atom": 110}, {"atoms": "Si2–O3", "group": "OH", "length_ang": 1.65, "bond_order": 0.74, "charge": -0.91, "hydrogen_bonds_accepted": 0, "angle_from_the_leaving_atom": 115}, {"atoms": "Si2–O4", "group": "OH", "length_ang": 1.653, "bond_order": 0.73, "charge": -0.9, "hydrogen_bonds_accepted": 0, "angle_from_the_leaving_atom": 102}], "highest_filled_eV": -9.826, "lowest_empty_eV": 0.737}, "etchant_with_its_waters": {"molecules": "HF₂⁻ + NH₄⁺ + 3 H₂O", "highest_filled_eV": -11.541}}, "mechanism": "associative: the centre takes a new group, and the bond breaks afterwards", "lowest_path_found": [{"point": "the reactants' complex", "molecules": "Si₃H₁₁N₂O₂⁺ + 2 F⁻ + NH₄⁺ + 3 H₂O", "free_energy_at_25_C_kJ_per_mol": {"ωB97M-V": 8.5, "PBE0-D3(BJ)": -4.9, "r²SCAN-D4": -7.8, "LC-ωPBE-D3(BJ)": 2.3, "ωB97M-V in C-PCM": 14.2}, "energy_without_thermal_terms_by_ωB97M-V_kJ_per_mol": -70.3, "centre": "Si2", "centre's_charge": 1.86, "centre's_neighbours": [{"atoms": "Si2–N5", "group": "N(Si)(Si), which leaves", "length_ang": 1.706, "bond_order": 0.78, "charge": -1.34, "hydrogen_bonds_accepted": 0}, {"atoms": "Si2–N1", "group": "NH₃", "length_ang": 1.82, "bond_order": 0.56, "charge": -0.83, "hydrogen_bonds_accepted": 0, "angle_from_the_leaving_atom": 109}, {"atoms": "Si2–O3", "group": "OH", "length_ang": 1.617, "bond_order": 0.82, "charge": -0.92, "hydrogen_bonds_accepted": 0, "angle_from_the_leaving_atom": 111}, {"atoms": "Si2–O4", "group": "OH", "length_ang": 1.615, "bond_order": 0.81, "charge": -0.91, "hydrogen_bonds_accepted": 1, "angle_from_the_leaving_atom": 112}]}, {"point": "saddle 1", "what": "Between the two ends of its descents, Si2–F8 forms.", "unstable_mode_per_cm": "136i", "that_mode_mostly_changes": ["Si2–F8"], "free_energy_at_25_C_kJ_per_mol": {"ωB97M-V": 22.7, "PBE0-D3(BJ)": 24.9, "r²SCAN-D4": 16.2, "LC-ωPBE-D3(BJ)": 22.9, "ωB97M-V in C-PCM": 34.1}, "energy_without_thermal_terms_by_ωB97M-V_kJ_per_mol": -53.6, "centre": "Si2", "centre's_charge": 1.84, "centre's_neighbours": [{"atoms": "Si2–N5", "group": "N(Si)(Si), which leaves", "length_ang": 1.712, "bond_order": 0.78, "charge": -1.33, "hydrogen_bonds_accepted": 0}, {"atoms": "Si2–N1", "group": "NH₃", "length_ang": 1.837, "bond_order": 0.55, "charge": -0.8, "hydrogen_bonds_accepted": 0, "angle_from_the_leaving_atom": 115}, {"atoms": "Si2–O3", "group": "OH", "length_ang": 1.65, "bond_order": 0.73, "charge": -0.94, "hydrogen_bonds_accepted": 0, "angle_from_the_leaving_atom": 101}, {"atoms": "Si2–O4", "group": "OH", "length_ang": 1.642, "bond_order": 0.78, "charge": -0.89, "hydrogen_bonds_accepted": 0, "angle_from_the_leaving_atom": 123}, {"atoms": "Si2–F8", "group": "F", "length_ang": 2.277, "bond_order": 0.17, "charge": -0.65, "hydrogen_bonds_accepted": 2, "angle_from_the_leaving_atom": 81}]}, {"point": "intermediate 1", "what": "an adduct", "molecules": "Si₃H₁₁N₂O₂F + F⁻ + NH₄⁺ + 3 H₂O", "free_energy_at_25_C_kJ_per_mol": {"ωB97M-V": -20.8, "PBE0-D3(BJ)": -18.2, "r²SCAN-D4": -27.3, "LC-ωPBE-D3(BJ)": -19.3, "ωB97M-V in C-PCM": -11.1}, "energy_without_thermal_terms_by_ωB97M-V_kJ_per_mol": -105.1, "centre": "Si2", "centre's_charge": 1.85, "centre's_neighbours": [{"atoms": "Si2–N5", "group": "N(Si)(Si), which leaves", "length_ang": 1.754, "bond_order": 0.69, "charge": -1.34, "hydrogen_bonds_accepted": 0}, {"atoms": "Si2–N1", "group": "NH₃", "length_ang": 1.992, "bond_order": 0.41, "charge": -0.76, "hydrogen_bonds_accepted": 0, "angle_from_the_leaving_atom": 93}, {"atoms": "Si2–O3", "group": "OH", "length_ang": 1.675, "bond_order": 0.71, "charge": -0.92, "hydrogen_bonds_accepted": 0, "angle_from_the_leaving_atom": 118}, {"atoms": "Si2–O4", "group": "OH", "length_ang": 1.656, "bond_order": 0.73, "charge": -0.9, "hydrogen_bonds_accepted": 1, "angle_from_the_leaving_atom": 120}, {"atoms": "Si2–F9", "group": "F", "length_ang": 1.732, "bond_order": 0.48, "charge": -0.62, "hydrogen_bonds_accepted": 1, "angle_from_the_leaving_atom": 92}]}, {"point": "saddle 2", "what": "Between the two ends of its descents, Si2–F8 forms.", "unstable_mode_per_cm": "109i", "that_mode_mostly_changes": ["Si2–F8"], "free_energy_at_25_C_kJ_per_mol": {"ωB97M-V": 13.1, "PBE0-D3(BJ)": 22.9, "r²SCAN-D4": 6.4, "LC-ωPBE-D3(BJ)": 20.1, "ωB97M-V in C-PCM": 16.6}, "energy_without_thermal_terms_by_ωB97M-V_kJ_per_mol": -69.0, "centre": "Si2", "centre's_charge": 1.83, "centre's_neighbours": [{"atoms": "Si2–N5", "group": "N(Si)(Si), which leaves", "length_ang": 1.78, "bond_order": 0.63, "charge": -1.34, "hydrogen_bonds_accepted": 0}, {"atoms": "Si2–N1", "group": "NH₃", "length_ang": 1.935, "bond_order": 0.46, "charge": -0.76, "hydrogen_bonds_accepted": 0, "angle_from_the_leaving_atom": 97}, {"atoms": "Si2–O3", "group": "OH", "length_ang": 1.707, "bond_order": 0.65, "charge": -0.93, "hydrogen_bonds_accepted": 0, "angle_from_the_leaving_atom": 100}, {"atoms": "Si2–O4", "group": "OH", "length_ang": 1.713, "bond_order": 0.65, "charge": -0.88, "hydrogen_bonds_accepted": 1, "angle_from_the_leaving_atom": 105}, {"atoms": "Si2–F8", "group": "F", "length_ang": 2.456, "bond_order": 0.14, "charge": -0.67, "hydrogen_bonds_accepted": 2, "angle_from_the_leaving_atom": 169}, {"atoms": "Si2–F9", "group": "F", "length_ang": 1.699, "bond_order": 0.5, "charge": -0.62, "hydrogen_bonds_accepted": 0, "angle_from_the_leaving_atom": 96}]}, {"point": "intermediate 2", "what": "an adduct", "molecules": "Si₃H₁₁N₂O₂F₂⁻ + NH₄⁺ + 3 H₂O", "free_energy_at_25_C_kJ_per_mol": {"ωB97M-V": -23.0, "PBE0-D3(BJ)": -13.1, "r²SCAN-D4": -25.7, "LC-ωPBE-D3(BJ)": -17.6, "ωB97M-V in C-PCM": -19.3}, "energy_without_thermal_terms_by_ωB97M-V_kJ_per_mol": -106.8, "centre": "Si2", "centre's_charge": 1.83, "centre's_neighbours": [{"atoms": "Si2–N5", "group": "N(Si)(Si), which leaves", "length_ang": 1.841, "bond_order": 0.57, "charge": -1.33, "hydrogen_bonds_accepted": 0}, {"atoms": "Si2–N1", "group": "NH₃", "length_ang": 1.986, "bond_order": 0.42, "charge": -0.74, "hydrogen_bonds_accepted": 0, "angle_from_the_leaving_atom": 90}, {"atoms": "Si2–O3", "group": "OH", "length_ang": 1.754, "bond_order": 0.58, "charge": -0.88, "hydrogen_bonds_accepted": 1, "angle_from_the_leaving_atom": 96}, {"atoms": "Si2–O4", "group": "OH", "length_ang": 1.764, "bond_order": 0.54, "charge": -0.87, "hydrogen_bonds_accepted": 1, "angle_from_the_leaving_atom": 92}, {"atoms": "Si2–F8", "group": "F", "length_ang": 1.752, "bond_order": 0.46, "charge": -0.62, "hydrogen_bonds_accepted": 1, "angle_from_the_leaving_atom": 175}, {"atoms": "Si2–F9", "group": "F", "length_ang": 1.728, "bond_order": 0.47, "charge": -0.64, "hydrogen_bonds_accepted": 0, "angle_from_the_leaving_atom": 90}]}, {"point": "saddle 3", "what": "Between the two ends of its descents, H26 moves from N10 to N5.", "unstable_mode_per_cm": "1130i", "that_mode_mostly_changes": ["N10–H26", "N5–H26"], "free_energy_at_25_C_kJ_per_mol": {"ωB97M-V": -0.1, "PBE0-D3(BJ)": 5.2, "r²SCAN-D4": -10.7, "LC-ωPBE-D3(BJ)": 1.9, "ωB97M-V in C-PCM": 5.0}, "energy_without_thermal_terms_by_ωB97M-V_kJ_per_mol": -68.5, "centre": "Si2", "centre's_charge": 1.85, "centre's_neighbours": [{"atoms": "Si2–N5", "group": "NH(Si)(Si), which leaves", "length_ang": 1.926, "bond_order": 0.49, "charge": -1.19, "hydrogen_bonds_accepted": 0}, {"atoms": "Si2–N1", "group": "NH₃", "length_ang": 1.975, "bond_order": 0.43, "charge": -0.75, "hydrogen_bonds_accepted": 0, "angle_from_the_leaving_atom": 178}, {"atoms": "Si2–O3", "group": "OH", "length_ang": 1.742, "bond_order": 0.58, "charge": -0.89, "hydrogen_bonds_accepted": 1, "angle_from_the_leaving_atom": 93}, {"atoms": "Si2–O4", "group": "OH", "length_ang": 1.757, "bond_order": 0.56, "charge": -0.86, "hydrogen_bonds_accepted": 1, "angle_from_the_leaving_atom": 91}, {"atoms": "Si2–F8", "group": "F", "length_ang": 1.703, "bond_order": 0.48, "charge": -0.62, "hydrogen_bonds_accepted": 1, "angle_from_the_leaving_atom": 91}, {"atoms": "Si2–F9", "group": "F", "length_ang": 1.718, "bond_order": 0.48, "charge": -0.64, "hydrogen_bonds_accepted": 0, "angle_from_the_leaving_atom": 92}], "other_changing_bonds": [{"atoms": "N5–H26", "length_ang": 1.277, "bond_order": 0.45}, {"atoms": "N10–H26", "length_ang": 1.344, "bond_order": 0.4}]}, {"point": "intermediate 3", "what": "an adduct", "molecules": "Si₃H₁₂N₂O₂F₂ + NH₃ + 3 H₂O", "free_energy_at_25_C_kJ_per_mol": {"ωB97M-V": -14.3, "PBE0-D3(BJ)": -1.3, "r²SCAN-D4": -15.3, "LC-ωPBE-D3(BJ)": -6.5, "ωB97M-V in C-PCM": -13.1}, "energy_without_thermal_terms_by_ωB97M-V_kJ_per_mol": -93.8, "centre": "Si2", "centre's_charge": 1.86, "centre's_neighbours": [{"atoms": "Si2–N5", "group": "NH(Si)(Si), which leaves", "length_ang": 1.999, "bond_order": 0.42, "charge": -1.1, "hydrogen_bonds_accepted": 0}, {"atoms": "Si2–N1", "group": "NH₃", "length_ang": 1.949, "bond_order": 0.45, "charge": -0.75, "hydrogen_bonds_accepted": 0, "angle_from_the_leaving_atom": 174}, {"atoms": "Si2–O3", "group": "OH", "length_ang": 1.726, "bond_order": 0.59, "charge": -0.9, "hydrogen_bonds_accepted": 1, "angle_from_the_leaving_atom": 93}, {"atoms": "Si2–O4", "group": "OH", "length_ang": 1.728, "bond_order": 0.59, "charge": -0.89, "hydrogen_bonds_accepted": 1, "angle_from_the_leaving_atom": 92}, {"atoms": "Si2–F8", "group": "F", "length_ang": 1.717, "bond_order": 0.49, "charge": -0.63, "hydrogen_bonds_accepted": 0, "angle_from_the_leaving_atom": 88}, {"atoms": "Si2–F9", "group": "F", "length_ang": 1.716, "bond_order": 0.49, "charge": -0.63, "hydrogen_bonds_accepted": 0, "angle_from_the_leaving_atom": 88}]}, {"point": "saddle 4", "what": "Between the two ends of its descents, Si2–N5 breaks.", "unstable_mode_per_cm": "99i", "that_mode_mostly_changes": ["Si2–N5"], "free_energy_at_25_C_kJ_per_mol": {"ωB97M-V": -7.3, "PBE0-D3(BJ)": 8.0, "r²SCAN-D4": -7.7, "LC-ωPBE-D3(BJ)": 2.7, "ωB97M-V in C-PCM": 5.3}, "energy_without_thermal_terms_by_ωB97M-V_kJ_per_mol": -81.6, "centre": "Si2", "centre's_charge": 1.89, "centre's_neighbours": [{"atoms": "Si2–N5", "group": "NH(Si)(Si), which leaves", "length_ang": 2.42, "bond_order": 0.21, "charge": -1.12, "hydrogen_bonds_accepted": 0}, {"atoms": "Si2–N1", "group": "NH₃", "length_ang": 1.939, "bond_order": 0.46, "charge": -0.76, "hydrogen_bonds_accepted": 0, "angle_from_the_leaving_atom": 84}, {"atoms": "Si2–O3", "group": "OH", "length_ang": 1.703, "bond_order": 0.63, "charge": -0.89, "hydrogen_bonds_accepted": 2, "angle_from_the_leaving_atom": 85}, {"atoms": "Si2–O4", "group": "OH", "length_ang": 1.695, "bond_order": 0.66, "charge": -0.94, "hydrogen_bonds_accepted": 0, "angle_from_the_leaving_atom": 173}, {"atoms": "Si2–F8", "group": "F", "length_ang": 1.684, "bond_order": 0.52, "charge": -0.61, "hydrogen_bonds_accepted": 0, "angle_from_the_leaving_atom": 80}, {"atoms": "Si2–F9", "group": "F", "length_ang": 1.684, "bond_order": 0.53, "charge": -0.61, "hydrogen_bonds_accepted": 0, "angle_from_the_leaving_atom": 82}], "other_imaginary_modes_counted_as_real_per_cm": ["26i"]}, {"point": "the products' complex", "molecules": "SiH₅NO₂F₂ + Si₂H₇N + NH₃ + 3 H₂O", "free_energy_at_25_C_kJ_per_mol": {"ωB97M-V": -48.3, "PBE0-D3(BJ)": -44.1, "r²SCAN-D4": -54.1, "LC-ωPBE-D3(BJ)": -40.8, "ωB97M-V in C-PCM": -43.6}, "energy_without_thermal_terms_by_ωB97M-V_kJ_per_mol": -118.2, "centre": "Si2", "centre's_charge": 1.95, "centre's_neighbours": [{"atoms": "Si2–N5", "group": "NH(Si)(Si), which leaves", "length_ang": 3.955, "bond_order": 0, "charge": -1.19, "hydrogen_bonds_accepted": 0}, {"atoms": "Si2–N1", "group": "NH₃", "length_ang": 1.949, "bond_order": 0.44, "charge": -0.76, "hydrogen_bonds_accepted": 0}, {"atoms": "Si2–O3", "group": "OH", "length_ang": 1.646, "bond_order": 0.73, "charge": -0.91, "hydrogen_bonds_accepted": 2}, {"atoms": "Si2–O4", "group": "OH", "length_ang": 1.669, "bond_order": 0.7, "charge": -0.89, "hydrogen_bonds_accepted": 1}, {"atoms": "Si2–F8", "group": "F", "length_ang": 1.643, "bond_order": 0.58, "charge": -0.61, "hydrogen_bonds_accepted": 0}, {"atoms": "Si2–F9", "group": "F", "length_ang": 1.693, "bond_order": 0.53, "charge": -0.64, "hydrogen_bonds_accepted": 0}]}], "net_reaction": {"about": "That bond's reaction with the neutral reagent, between separate molecules in the continuum with no explicit water, each at 1 mol/L but for water, which is pure. Against eight measured equilibria, ωB97M-V's net reactions are 28 kJ/mol (109%) too favourable for the four in which HF replaces a borate's OH, and 6 (47%) off on average for the rest. Against the NBS tables (Wagman et al., J. Phys. Chem. Ref. Data 11, Suppl. 2, 1982), ωB97M-V in SMD hydrates a lone HF 14 kJ/mol (43%) too weakly, and a water 4 kJ/mol (16%) too strongly, which by itself makes the side with HF too high.", "smiles": "F + N[Si](O)(O)N([SiH3])[SiH3] >> N[Si](O)(O)F + [SiH3]N[SiH3]", "free_energy_at_25_C_kJ_per_mol": {"ωB97M-V": -78.3, "PBE0-D3(BJ)": -74.3, "r²SCAN-D4": -83.7, "LC-ωPBE-D3(BJ)": -72.1, "CCSD(T)": -78.2, "ωB97M-V in C-PCM": -78.0}, "energy_without_thermal_terms_by_ωB97M-V_kJ_per_mol": -65.5}, "other_saddles_or_held_points": {"about": "These are the structures' own B3LYP-D4 energies, with no thermal terms, above the reactants' complex. None is on the paths above.", "list": [{"between": ["the products' complex", "an adduct"], "is_a_saddle": true, "energy_kJ_per_mol": 58.6, "changing_bonds_ang": ["Si–N 2.38", "O–H 1.03", "N–H 1.62"]}, {"between": ["intermediate 1", "an adduct"], "is_a_saddle": true, "energy_kJ_per_mol": 71.2, "changing_bonds_ang": ["N–H 1.25", "F–H 1.19"]}]}, "starts_in_the_search": 10119, "series": ["Si–N(SiH₃)₂, with NH₂ or OH on the centre, in which what changes is the number of OH groups on the centre", "Si(NH₂)(OH)₂–N(SiH₃)₂ with each etchant"], "structures_ang": {"the separate cluster": ["N -1.350 0.827 1.599", "Si -0.063 -0.157 1.097", "O -0.504 -1.651 1.643", "O 1.455 0.200 1.646", "N 0.132 -0.035 -0.611", "Si -1.292 -0.124 -1.620", "Si 1.706 0.233 -1.321", "H -1.839 0.652 2.474", "H -1.383 1.812 1.344", "H 0.151 -2.362 1.593", "H 1.636 0.141 2.595", "H -2.321 -0.958 -0.956", "H -0.936 -0.737 -2.922", "H -1.872 1.218 -1.885", "H 1.525 0.271 -2.794", "H 2.655 -0.857 -0.986", "H 2.299 1.524 -0.896"], "the reactants' complex": ["N -0.194 -0.763 -1.341", "Si 0.856 0.439 -0.466", "O 0.712 1.836 -1.268", "O 0.282 0.510 1.042", "N 2.467 -0.121 -0.502", "Si 3.422 -0.060 -1.970", "Si 3.200 -0.713 0.979", "F -0.989 -1.269 2.149", "F -2.648 0.219 -1.418", "N -3.268 -0.322 1.084", "O -0.317 -3.059 0.362", "O -1.799 2.678 -1.157", "O -1.386 2.702 1.615", "H -0.223 -1.679 -0.835", "H 0.128 -0.956 -2.296", "H -0.210 2.238 -1.304", "H -0.224 -0.256 1.522", "H 4.170 -1.328 -2.136", "H 2.495 0.125 -3.111", "H 4.394 1.061 -1.940", "H 3.308 0.354 2.002", "H 4.562 -1.177 0.621", "H 2.422 -1.843 1.541", "H -1.198 -0.412 -1.417", "H -4.046 -0.985 1.145", "H -2.413 -0.731 1.542", "H -3.057 -0.101 0.065", "H -3.534 0.539 1.573", "H -0.574 -2.472 1.121", "H 0.579 -3.362 0.572", "H -2.217 1.784 -1.295", "H -1.813 2.801 -0.181", "H -0.786 1.930 1.511", "H -2.100 2.390 2.191"], "saddle 1": ["N 0.161 -0.155 -1.329", "Si 0.357 0.836 0.205", "O 0.250 2.339 -0.467", "O -0.984 0.775 1.150", "N 1.942 0.871 0.851", "Si 2.404 -0.083 2.243", "Si 3.112 1.969 0.155", "F 0.464 -1.301 0.985", "F -2.268 0.271 -2.304", "N -3.514 -0.778 -0.244", "O -1.743 -2.718 0.789", "O -1.985 2.812 -1.927", "O 1.948 -3.105 -0.297", "H -0.802 -0.012 -1.758", "H 0.287 -1.158 -1.171", "H -0.566 2.574 -0.981", "H -1.101 -0.066 1.617", "H 2.993 -1.403 1.923", "H 3.489 0.698 2.905", "H 1.316 -0.207 3.237", "H 2.964 3.366 0.634", "H 3.025 1.953 -1.325", "H 4.461 1.490 0.545", "H 0.842 0.130 -2.043", "H -3.056 -0.338 -1.097", "H -2.891 -1.531 0.135", "H -3.652 -0.063 0.477", "H -4.424 -1.175 -0.495", "H -0.879 -2.236 0.862", "H -1.573 -3.457 0.186", "H -2.190 1.850 -2.105", "H -2.718 3.135 -1.382", "H 2.877 -2.851 -0.202", "H 1.452 -2.432 0.227"], "intermediate 1": ["N 2.908 -0.085 -0.557", "Si 1.194 -1.100 -0.551", "O 2.150 -2.367 -1.083", "O 0.638 0.055 -1.600", "N 0.966 -0.893 1.175", "Si 0.248 -2.217 2.056", "Si 1.307 0.547 2.085", "F -1.766 0.167 -2.507", "F -0.230 -2.077 -0.686", "N -2.821 -0.883 -0.363", "O -1.838 2.555 -1.382", "O 0.980 2.769 -1.572", "O -2.328 1.515 1.097", "H 3.322 -0.147 -1.493", "H 2.827 0.917 -0.359", "H 1.658 -3.183 -1.256", "H -0.302 0.001 -1.946", "H -1.237 -2.228 2.008", "H 0.641 -2.064 3.482", "H 0.753 -3.524 1.573", "H 0.301 0.706 3.163", "H 1.259 1.733 1.197", "H 2.653 0.514 2.718", "H 3.602 -0.472 0.089", "H -2.495 -0.503 -1.302", "H -3.782 -1.232 -0.410", "H -2.183 -1.641 -0.097", "H -2.750 -0.107 0.329", "H -0.887 2.800 -1.413", "H -1.863 1.687 -1.865", "H 0.939 1.780 -1.572", "H 1.354 2.994 -0.707", "H -3.063 1.995 1.507", "H -2.155 1.985 0.239"], "saddle 2": ["N 1.495 1.810 -0.531", "Si 0.242 0.335 -0.571", "O 1.607 -0.631 -0.916", "O -0.718 -0.935 0.060", "N -0.368 0.605 -2.221", "Si -1.740 1.631 -2.453", "Si 0.425 -0.220 -3.517", "F 1.207 0.395 1.686", "F -0.815 1.431 0.182", "N -2.341 -0.224 2.117", "O 1.756 -1.938 2.591", "O -0.371 1.224 3.515", "O 0.965 -3.153 0.319", "H 1.916 1.815 0.404", "H 1.053 2.720 -0.686", "H 1.516 -1.577 -0.719", "H -0.275 -1.804 0.144", "H -2.941 1.175 -1.705", "H -2.101 1.641 -3.894", "H -1.481 3.043 -2.061", "H 0.424 -1.699 -3.362", "H -0.301 0.079 -4.780", "H 1.832 0.214 -3.719", "H 2.247 1.702 -1.216", "H -1.752 -0.555 1.300", "H -3.126 0.338 1.774", "H -2.707 -1.022 2.646", "H -1.730 0.363 2.732", "H 2.709 -1.970 2.763", "H 1.578 -1.010 2.248", "H 0.281 0.960 2.797", "H -0.455 2.187 3.448", "H 0.673 -4.071 0.414", "H 1.295 -2.862 1.210"], "intermediate 2": ["N 0.508 0.638 -2.073", "Si 0.980 0.418 -0.156", "O 1.300 0.379 1.568", "O -0.475 -0.575 -0.055", "N 2.026 -1.038 -0.577", "Si 1.274 -2.587 -0.592", "Si 3.686 -0.796 -0.959", "F 0.032 1.867 0.114", "F 2.311 1.468 -0.486", "N -2.713 1.680 -0.028", "O -3.064 0.424 2.455", "O -2.622 -0.715 -1.625", "O -0.549 0.712 3.443", "H 0.174 -0.235 -2.489", "H -0.223 1.338 -2.221", "H 1.877 -0.362 1.795", "H -0.781 -0.688 0.854", "H 0.675 -3.004 0.704", "H 0.240 -2.761 -1.650", "H 2.318 -3.611 -0.893", "H 4.473 -0.155 0.130", "H 4.332 -2.117 -1.206", "H 3.914 0.001 -2.197", "H 1.320 0.935 -2.618", "H -2.886 0.957 -0.753", "H -3.251 2.528 -0.225", "H -1.776 -0.737 -1.096", "H -1.693 1.883 -0.016", "H -2.161 0.542 2.851", "H -2.970 1.286 0.907", "H -2.342 -0.660 -2.550", "H -3.680 0.785 3.109", "H 0.146 0.601 2.730", "H -0.401 1.600 3.803"], "saddle 3": ["N -0.053 1.449 -2.248", "Si -0.273 0.039 -0.883", "O 1.220 -0.660 -1.445", "O -1.743 0.847 -0.359", "N -0.495 -1.296 0.488", "Si -1.622 -0.800 1.768", "Si -0.745 -2.951 -0.082", "F 0.622 1.018 0.186", "F -1.169 -0.885 -2.020", "N 1.789 -1.353 1.772", "O 0.643 3.798 0.319", "O -2.128 3.416 0.297", "O 3.647 -0.283 -0.402", "H -0.363 1.129 -3.169", "H -0.588 2.293 -2.030", "H 1.111 -1.329 -2.132", "H -2.526 0.531 -0.828", "H -1.255 0.505 2.349", "H -1.460 -1.816 2.848", "H -3.043 -0.855 1.360", "H 0.173 -3.279 -1.191", "H -0.451 -3.867 1.051", "H -2.150 -3.176 -0.493", "H 0.927 1.729 -2.348", "H 2.772 -0.428 -0.854", "H 0.626 -1.331 1.098", "H 2.554 -1.051 1.154", "H 2.013 -2.283 2.133", "H -0.341 3.817 0.341", "H 0.825 2.841 0.277", "H -2.517 3.429 1.184", "H -2.003 2.451 0.082", "H 4.244 -0.937 -0.793", "H 1.759 -0.712 2.569"], "intermediate 3": ["N -0.451 -2.638 2.282", "Si 0.183 -1.047 1.353", "O -0.145 -1.748 -0.190", "O -1.401 -0.355 1.356", "N 0.974 0.599 0.539", "Si 2.517 0.318 -0.343", "Si 1.026 2.015 1.650", "F 0.520 -0.366 2.892", "F 1.757 -1.728 1.360", "N 0.909 2.317 -3.473", "O -3.736 -1.012 0.181", "O -0.819 1.601 -1.430", "O -1.953 -0.900 -2.012", "H -0.778 -2.430 3.230", "H 0.275 -3.355 2.371", "H -1.249 -1.247 -1.405", "H -1.601 0.145 2.157", "H 2.759 1.527 -1.165", "H 3.617 0.179 0.630", "H 2.393 -0.853 -1.230", "H 1.315 3.196 0.800", "H -0.283 2.202 2.300", "H 2.128 1.848 2.616", "H -1.235 -3.068 1.784", "H 1.450 1.512 -3.796", "H 0.471 2.727 -4.301", "H -0.220 1.855 -2.193", "H 1.586 3.002 -3.129", "H -2.747 -0.936 -1.438", "H -2.883 -0.829 0.657", "H 0.279 0.887 -0.198", "H -3.962 -1.925 0.411", "H 0.582 -2.275 -0.545", "H -1.282 0.783 -1.721"], "saddle 4": ["N -1.129 0.922 1.533", "Si 0.445 -0.203 1.417", "O -0.366 -1.054 0.185", "O 0.045 -1.129 2.780", "N 1.087 1.321 -0.350", "Si 2.248 0.521 -1.421", "Si 1.523 2.913 0.293", "F 1.230 0.978 2.326", "F 1.934 -0.897 1.046", "N 0.687 -3.346 -0.806", "O -2.870 -2.054 0.741", "O -1.989 2.274 -0.957", "O -1.614 -0.191 -2.062", "H -1.066 1.570 2.322", "H -1.949 0.332 1.703", "H -1.169 -0.527 -1.241", "H -0.435 -1.941 2.570", "H 2.370 1.312 -2.675", "H 3.569 0.510 -0.759", "H 1.795 -0.835 -1.778", "H 1.652 3.881 -0.830", "H 0.461 3.402 1.196", "H 2.830 2.817 0.972", "H -1.361 1.483 0.697", "H 0.244 -4.180 -0.412", "H 0.561 -3.398 -1.819", "H -1.936 1.438 -1.484", "H 1.691 -3.436 -0.632", "H -2.417 -0.726 -2.152", "H -2.789 -2.525 1.584", "H 0.197 1.413 -0.855", "H -1.960 -1.716 0.559", "H 0.092 -1.888 -0.163", "H -1.610 2.961 -1.525"], "the products' complex": ["N -1.135 0.719 1.299", "Si -0.893 -1.210 1.443", "O 0.072 -1.150 0.110", "O -2.556 -1.323 1.361", "N 1.921 1.139 -0.043", "Si 3.186 0.794 1.079", "Si 1.681 2.492 -1.084", "F -0.210 -0.905 2.906", "F -0.704 -2.875 1.683", "N 1.533 -3.214 -0.660", "O -2.373 1.721 -1.373", "O -4.384 0.465 0.155", "O -0.766 -0.248 -2.336", "H -1.727 1.086 2.050", "H -1.569 1.015 0.412", "H -0.426 -0.576 -1.468", "H -2.905 -2.225 1.424", "H 4.024 2.008 1.227", "H 2.636 0.413 2.408", "H 4.051 -0.332 0.632", "H 2.729 3.498 -0.785", "H 1.766 2.120 -2.523", "H 0.344 3.111 -0.878", "H -0.239 1.213 1.363", "H 2.137 -3.558 0.090", "H 0.973 -4.010 -0.975", "H -3.751 0.979 -0.388", "H 2.146 -2.957 -1.438", "H 0.020 -0.007 -2.847", "H -1.889 2.559 -1.325", "H 1.265 0.354 -0.165", "H -1.756 1.079 -1.808", "H 0.613 -1.989 -0.158", "H -3.812 -0.187 0.611"]}, "run_times": ["search by a learned potential (OrbMol-v2) plus a model of solvation (34 atoms): 1,096 s on 32 vCPUs (AMD EPYC).", "convergence of saddles, with the descents to their ends, by B3LYP-D4 in C-PCM water, in PySCF, 6 runs (34 atoms): 790 to 1,411 s each on 16 vCPUs (AMD EPYC, Intel Xeon).", "relaxation of the lowest candidates by B3LYP-D4 in C-PCM water, in PySCF, 5 runs (34 atoms): 646 to 851 s each on 16 vCPUs (AMD EPYC, Intel Xeon).", "vibrations by B3LYP-D4 in C-PCM water, in PySCF, 9 runs (34 atoms): 866 to 2,309 s each on 32 vCPUs (AMD EPYC, Intel Xeon).", "def2-TZVPD single points in PySCF, in four functionals in SMD water, and in ωB97M-V also in C-PCM and a vacuum, 11 runs (34 atoms): 908 to 1,356 s each on 8 vCPUs (AMD EPYC, Intel Xeon).", "search by a learned potential (OrbMol-v2) plus a model of solvation, 2 runs (17 atoms): 276 to 483 s each on 16 vCPUs (AMD EPYC).", "relaxation of the lowest candidates by B3LYP-D4 in C-PCM water, in PySCF (17 atoms): 175 s on 8 vCPUs (AMD EPYC).", "vibrations by B3LYP-D4 in C-PCM water, in PySCF, 2 runs (17 atoms): 161 to 204 s each on 16 vCPUs (AMD EPYC).", "relaxation of the lowest candidates by B3LYP-D4 in C-PCM water, in PySCF, 4 runs (2 to 17 atoms): 12 to 150 s each on 4 vCPUs (AMD EPYC).", "search by a learned potential (OrbMol-v2) plus a model of solvation, 3 runs (2 to 10 atoms): 11 to 216 s each on 4 vCPUs (AMD EPYC).", "vibrations by B3LYP-D4 in C-PCM water, in PySCF, 3 runs (2 to 10 atoms): 7 to 91 s each on 4 vCPUs (AMD EPYC).", "def2-TZVPD single points in PySCF, in four functionals in SMD water, and in ωB97M-V also in C-PCM and a vacuum, 5 runs (2 to 17 atoms): 11 to 252 s each on 4 vCPUs (AMD EPYC)."]}